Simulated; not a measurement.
{"formula": "YAl3(BO3)4", "space_group": "R32", "property": "sound speeds, the Debye temperature, and rough estimates of the thermal conductivity", "method": {"name": "Christoffel's equation for sound, starting from the crystal as relaxed in PBE+D3", "program": "dft", "run_in": "PBE+D3", "by_quantity": ["Debye temperature, longitudinal speed of sound, transverse speed of sound: PBE+D3, from the elastic constants"], "in_general": "The elastic constants, from strained cells in the ground state's own method, give the speeds and the Debye temperature. Cahill's model gives the conductivity of a glass, and Slack's formula a rough one for the crystal, with no scattering calculated and the anharmonicity guessed from Poisson's ratio. In our test on 51 measured crystals, with r²SCAN's elastic constants, Slack's was typically off by a factor of 2.6, either way. The ground state's own program gives the stresses. Our own scripts fit the elastic constants to them, and apply the published formulas."}, "values": {"longitudinal_sound_speed_of_a_polycrystal_in_km/s": 9.12, "shear_sound_speed_of_a_polycrystal_in_km/s": 4.81, "Debye_mean_of_the_sound_speeds_in_km/s": 5.3, "highest_sound_speed_in_any_direction_in_km/s": 10.42, "lowest_sound_speed_in_any_direction_in_km/s": 3.88, "acoustic_impedance_of_a_polycrystal_in_MRayl": 33.7, "Debye_temperature_from_the_elastic_constants_in_K": 756, "least_lattice_thermal_conductivity_at_300_K_by_Cahill's_model_in_W/(m_K)": 1.62, "lattice_thermal_conductivity_at_300_K_by_Slack's_formula_in_W/(m_K)": 7.7}, "structure": {"cell": {"a": 9.324, "c": 7.247}, "sites": [["Y", "3a", 0, 0, 0], ["Al", "9d", 0.4447, 0, 0], ["B", "3b", 0, 0, 0.5], ["B", "9e", 0.5566, 0, 0.5], ["O", "9e", 0.1487, 0, 0.5], ["O", "9e", 0.4083, 0, 0.5], ["O", "18f", 0.0327, 0.8163, 0.1877]], "relaxed_in": "PBE+D3", "starting_structure": "a calculated one from the Materials Project"}, "notes_on_the_results": {"notes": ["Sound, from the elastic constants by the DFT code's PBE+D3: in a polycrystal 9.12 km/s lengthwise and 4.81 in shear, from a bulk modulus of 194 GPa, a shear modulus of 85.4 GPa and a density of 3.70 g/cm³. Its acoustic impedance is 33.7 MRayl.", "The three waves' speeds in km/s are 10.33, 5.48 and 3.88 along a; 8.37, 4.33 and 4.33 along c. Over all directions they range from 3.88 to 10.42.", "Debye temperature: 756 K, from a mean speed of 5.30 km/s, which is over the single crystal's directions and weights the slowest waves most.", "Cahill's model gives 1.62 W/(m K) at 300 K for the conductivity that its lattice would have as a glass, which is roughly the least that it could have.", "Slack's formula gives 7.7 W/(m K) at 300 K, for 20 atoms in the primitive cell and a Grüneisen parameter of 1.82, which is only guessed from Poisson's ratio, 0.31. No scattering of phonons was calculated."]}, "run_times": {"this_calculation": ["PBE+D3 relaxation in a fixed cell for the elastic constants, 4 runs (20 atoms, 100 k-points): from 18 s (8 steps) to 34 s (6 steps) on 16 vCPUs (AMD EPYC), summing to 98 s.", "PBE+D3 relaxation in a fixed cell for the elastic constants (20 atoms, 100 k-points, 3 steps): 13 s on 4 vCPUs (AMD EPYC).", "Together these used 27 vCPU-minutes."]}}